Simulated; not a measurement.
{"formula": "CsYMgCl6", "space_group": "P312", "property": "effective masses", "method": {"name": "r²SCAN+rVV10 without spin–orbit coupling or phonons, as the bare bands' conductivity masses, averaged over each edge's carriers at 300 K", "program": "The DFT code and BoltzTraP2 26.3.1"}, "notes": ["A carrier's mass is the harmonic mean over directions.", "The distance to the next band is the least at one k-point, among the states within 0.1 eV of the edge.", "Values are capped at 50 mₑ. A heavier mass is only rough, and the interpolation's noise can make it far too light.", "Coordinates of k are in the reciprocal axes of the conventional cell.", "The remaining notes are on the crystal's structure and ground state.", "The gap of a halide in r²SCAN+rVV10 is typically 25 to 35% too narrow, by our tests."], "caution": "Some of these results are doubtful; see the notes after them.", "values": {"electron_mass_mₑ": 4.0, "electron_masses_by_direction_mₑ": {"in the ab plane": 2.9, "along c": 17}, "electron_density_of_states_mass_mₑ": 6.7, "effective_density_of_conduction_states_at_300_K_per_cm3": 4.3e+20, "conduction_bottom_at": "Γ", "distance_to_the_next_conduction_band_eV": 0.11, "hole_mass_mₑ": 6.0, "hole_masses_by_direction_mₑ": {"in the ab plane": 4.1, "along c": "over 50"}, "hole_density_of_states_mass_mₑ": 13, "effective_density_of_valence_states_at_300_K_per_cm3": 1.1e+21, "valence_top_at": "L", "distance_to_the_next_valence_band_eV": 0.0}, "structure": {"cell": {"a": 6.69, "c": 7.658}, "sites": [["Cs", "1a", 0, 0, 0], ["Y", "1d", "1/3", "2/3", 0.5], ["Mg", "1f", "2/3", "1/3", 0.5], ["Cl", "6l", 0.3797, 0.0145, 0.3079]], "relaxed_in": "r²SCAN+rVV10", "starting_structure": "a calculated one from the Alexandria database"}, "ground_state": {"method": "r²SCAN+rVV10", "program": "dft", "energy_above_hull_meV_per_atom": 40, "magnetic_order": "none"}, "notes_on_the_results": {"notes": ["Holes, whose edge lies at L: 4.09 mₑ in the ab plane and 80 along c, with a harmonic mean of 5.98. Their density-of-states mass, with all bands and valleys, is 12.6 mₑ. At the edge's own wavevector, the next band lies 0.14 eV lower. Among the states within 0.1 eV of the edge, that vertical distance falls to zero.", "With spin–orbit coupling the conduction bottom is at a point near k = (0.33, 0.33, 0.33), so the electrons' masses may differ from these.", "With spin–orbit coupling the valence top is at Γ, so the holes' masses may differ from these."], "on_the_method": {"known_error": "We have no test on bands as narrow as its electrons' and holes', whose masses depend strongly on the functional, and whose real carriers often hop as small polarons."}}, "run_times": {"this_property": ["r²SCAN+rVV10 single point with band energies (9 atoms, 48 k-points, bands at 33 k-points): 15 s on 4 vCPUs (Intel Xeon).", "r²SCAN+rVV10 single point with band energies, 4 runs (9 atoms, 48 k-points): from 6 s (bands at 72 k-points) to 17 s (bands at 320 k-points) on 16 vCPUs, summing to 53 s.", "BoltzTraP2, band interpolation and Boltzmann transport (9 atoms, 11 bands, 257 irreducible k-points): 5 s on 4 vCPUs (AMD EPYC).", "Together these used 15 vCPU-minutes."]}}